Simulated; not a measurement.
{"property": "core-level binding energies and their shifts (XPS)", "surface": "Ge(100)-(2×1), with one OH and one H on each dimer, and every OH on the same side of the row", "species": "What this step leaves on the surface.", "step": "First ligand exchange, on Ge(100)-(2×1), with one OH and one H on each dimer, and every OH on the same side of the row: AlCl₃ monomer binds at O–H and loses Cl as HCl", "equation": "O–H* + AlCl₃ → O–AlCl₂* + HCl", "notation": "A star marks what is bound to the surface. AlCl₃ arrives as a monomer. Such compounds can form dimers or chains, and the energies leave out what it takes to part those.", "molecules": ["AlCl₃, aluminium trichloride", "HCl, hydrogen chloride"], "structure_from": "r²SCAN+rVV10 in our DFT code relaxed it, after a search with a learned potential. In that functional the step's energy is -1.25 eV, where a negative one is downhill. That doesn't show that the step occurs, and the product may have lower forms.", "series": ["Core levels after a step on several surfaces: AlCl₃ monomer binds at X–H and loses Cl as HCl, changing the surface", "Core levels after a step on Ge(100)-(2×1), with one OH and one H on each dimer, and every OH on the same side of the row: MCl₃ binds at O–H and loses Cl as HCl, changing the central atom M", "Core levels after a step on Ge(100)-(2×1), with one OH and one H on each dimer, and every OH on the same side of the row: AlL₃ binds at O–H and loses L as HL, changing the ligand L"], "slab": "The slab was cut from the bulk crystal, with 7 atomic layers and an H-capped back. The lowest 2 layers and their H are held. The best arrangements from annealing with the learned potential PET-MAD-S were at most 0.01 eV lower in DFT. Here its cell has 56 Ge, 4 O, 23 H, Al and 2 Cl in all, on 1.28 nm², which makes 0.78 of the added species per nm².", "definition": "A binding energy is the energy that takes one electron out of that atom's core shell, with the other electrons relaxed and the nuclei held, as in the main line of an X-ray photoelectron spectrum (XPS). It counts from the clean face's vacuum level, with the substrate's own lines held where they are on the clean face, as spectra are aligned in practice. A measured spectrum counts from the sample's Fermi level, and so lies several eV lower, so it's the distances between the lines here, the substrate's included, that compare with one. A shift is this line less the other, so that a positive one is a higher binding energy. Its initial-state part is the change in the depth of the shell's Kohn–Sham level without a hole, and its final-state part is the rest, which is negative where the hole is better screened. Satellites, multiplets and vibrations are left out.", "method": "Plane-wave PAW DFT in VASP 6.6.1, in r²SCAN, HSE06 and PBEsol, all on that one structure, with a cutoff of 450 eV, real-space projectors, Gaussian smearing of 0.05 eV, a shifted 2×2 mesh, and the Coulomb kernel cut off across the vacuum. The PAW files are Ge_d, O, H, Al_GW and Cl_GW. Each energy is the difference of two self-consistent total energies, with and without the hole (ΔSCF). The hole is spherical and has no spin, and the rest of the core is frozen. The runs have no spin. The electron leaves the slab. Our own classical correction turns the thin slab, with a hole in every cell, into a thick solid with one hole. It treats the hole as a charge in a layered dielectric (after Komsa and Pasquarello, Phys. Rev. Lett. 110, 095505, 2013), whose permittivity is the slab's own answer to a field in r²SCAN. With a hole the bands' fillings are held, with few or no empty bands, so VASP's warnings of too few bands and of their order are expected. The energy is minimised until a step gains under 3 meV, or for at most 16 steps (twice, if those still gain over 30), in PBEsol from the ground state's orbitals, and then in each other functional from the last one's. That aims at the state which grows out of the ground state, though where the hole pulls an empty level down, electrons can drift into it. Ge's 3d shell is in the valence, so a hole in its 3p shell stands in for one in 3d. HSE06 took one point of that mesh, plus r²SCAN's change from there to the whole mesh. Charges are Bader's, from critic2, and count the hole's own. They're only a rough guide to a shift, since a hole makes its atom's basin swell, and the border between two atoms of one element moves easily. So a species' gain of Bader electrons overstates what the hole draws from the slab, most of all where its atom is bonded to the surface. A bond here is a distance within about 0.4 Å of the sum of two covalent radii. For H that is 0.3 Å, so a line's fragment may be named without an H that bridges to the surface.", "scale": "The calculation gives only differences, so each functional is made to match one measured line of each element, which no shift depends on: Al 2p3/2 at 72.7 eV from the Fermi level in aluminium (as given by Preobrajenski et al., 2021), with HSE06 made to match r²SCAN on AlCl3 gas instead; Cl 2p3/2 at 207.39 eV in HCl gas (as given by Beach, 1985); O 1s at 539.9 eV in H2O gas (as given by Ozaki et al., 2016); Ge 3d5/2 at 36.85 eV in GeH4 gas (our estimate from the unresolved doublet's 36.9 eV in Perry and Jolly, 1973, on a later calibration). ", "known_errors": "Our lab check was on bare and ended faces of Si, Ge, diamond and SiC, small organic molecules on Si and Ge, and bare III–V faces. r²SCAN missed 31 measured shifts between two lines of one element in one sample by 0.12 eV on average, or 25% of their mean size (HSE06 by 0.12 eV and PBEsol by 0.14 eV), and by 0.6 at most, and had the right sign in 24 of the 25 of 0.2 eV or more. It missed 6 distances between lines of unlike elements by 0.17 eV on average, or 0.06% (HSE06 by 0.16 eV and PBEsol by 0.24 eV), and by 0.3 at most. In a change of those from one species or surface to another it missed by 0.23 eV, or 25% of the changes' mean size. That met our own marks. It had no case like this one, with such a species on this sort of substrate, so these values' errors may be larger. The scale of Al is set in a metallic crystal, and carries over to other materials less well. On such scales r²SCAN's binding energies of gases were off from measurements by -0.1 to +0.1 eV for Sn, -1.2 to -0.3 eV for Ti, -1.1 to -0.3 eV for Cr, +0.3 to +0.4 eV for Fe and +0.2 to +0.9 eV for Co (at most 0.3%), and no other element was tested. A distance between such a line and another element's has that error too, and shifts between like compounds should be surer. On the molecules by which we chose the PAW files, r²SCAN's shifts differed on average from those of all-electron PySCF, whose whole core relaxes, by 0.15 eV for Al (6%; 6 molecules; 0.09 eV in the final-state part alone), 0.09 eV for Cl (3%; 7 molecules; 0.03 eV in the final-state part alone), 0.03 eV for O (2%; 8 molecules; 0.05 eV in the final-state part alone) and 0.04 eV for Ge (1%; 5 molecules; 0.10 eV in the final-state part alone). In tests on a few insulators and semiconductors, a line moved by 0.03 eV on average and 0.16 at most with the holes twice as far apart, at the same coverage (21 holes, in PBEsol); by 0.03 eV on average and 0.10 at most with a thicker slab (9 holes, in PBEsol); by 0.01 eV on average and 0.08 at most with a finer k-mesh (15 holes, in PBEsol); by 0.03 eV on average and 0.13 at most with a cutoff of 600 eV and exact projectors (9 holes, in r²SCAN). No shift of a surface species from a free molecule was checked against measurements, and such a one also has the error of the face's vacuum level. The lines are for this coverage, and include the field of the species in the other cells. In three PBEsol tests outside metals, a quarter of the coverage moved a line by 0.14 to 0.37 eV, or 14 to 27% of the species' change to the vacuum level. A line also depends on its structure: bonds 0.02 Å shorter moved one molecule's Hf 4f by 0.22 eV.", "substrate": {"about": "Its own lines are of a hole on one atom near the clean slab's middle, which is only 6 Å under its outermost atoms, moved by their initial-state shifts to the mean of that element's atoms there.", "binding_energy_eV": {"Ge 3d5/2": {"r²SCAN": 33.84, "HSE06": 33.95, "PBEsol": 33.87}}, "standard_deviation_of_those_atoms'_levels_in_r²SCAN_eV": {"Ge": 0.11}, "electronic_permittivity_in_the_slab's_middle_in_r²SCAN": 13.7, "change_of_the_vacuum_level_from_the_clean_face's_in_r²SCAN_eV": 0.74}, "lines": [{"line": "Al 2p3/2", "atom": "Al1", "which_is": "Al in AlCl2, bonded to 2 Cl, and to 2 O of the surface", "atoms_like_it_with_itself": 1, "bond_lengths_ang": {"Cl": [2.11, 2.13], "surface O": [1.72, 1.87]}, "height_over_the_clean_face's_outermost_heavy_atom_ang": 0.8, "binding_energy_eV": {"r²SCAN": 79.05, "HSE06": 79.01, "PBEsol": 78.82}, "shifts": [{"from": "free AlCl3's Al bonded to 3 Cl", "eV": {"r²SCAN": -3.59, "HSE06": -3.63, "PBEsol": -3.59}, "initial-state_part_in_r²SCAN_eV": -2.04, "final-state_part_in_r²SCAN_eV": -1.55}], "in_r²SCAN": {"bader_charge_without_and_with_the_hole_e": [2.44, 2.76], "species'_gain_of_bader_electrons_with_the_hole": 0.3, "correction_for_the_hole's_images_already_included_eV": 2.79}}, {"line": "Cl 2p3/2", "atom": "Cl2", "which_is": "Cl in AlCl2, bonded to Al", "atoms_like_it_with_itself": 2, "bond_lengths_ang": {"Al": [2.11]}, "height_over_the_clean_face's_outermost_heavy_atom_ang": 2.8, "binding_energy_eV": {"r²SCAN": 203.67, "HSE06": 203.66, "PBEsol": 203.69}, "shifts": [{"from": "free AlCl3's Cl bonded to Al", "eV": {"r²SCAN": -2.76, "HSE06": -2.77, "PBEsol": -2.75}, "initial-state_part_in_r²SCAN_eV": -1.55, "final-state_part_in_r²SCAN_eV": -1.21}], "in_r²SCAN": {"bader_charge_without_and_with_the_hole_e": [-0.81, 0.04], "species'_gain_of_bader_electrons_with_the_hole": 0.13, "range_of_the_like_atoms'_initial-state_shifts_from_this_one_eV": [0.0, 0.15], "correction_for_the_hole's_images_already_included_eV": 3.16}}, {"line": "O 1s", "atom": "O3", "which_is": "surface O bonded to H and Ge, and to Al of the species", "atoms_like_it_with_itself": 1, "bond_lengths_ang": {"H": [0.97], "Ge": [1.92], "species Al": [1.87]}, "height_over_the_clean_face's_outermost_heavy_atom_ang": 0.0, "binding_energy_eV": {"r²SCAN": 537.63, "HSE06": 537.62, "PBEsol": 537.55}, "in_r²SCAN": {"bader_charge_without_and_with_the_hole_e": [-1.37, -0.85], "correction_for_the_hole's_images_already_included_eV": 2.57}}, {"line": "O 1s", "atom": "O4", "which_is": "surface O bonded to Ge, and to Al of the species", "atoms_like_it_with_itself": 1, "bond_lengths_ang": {"Ge": [1.76], "species Al": [1.72]}, "height_over_the_clean_face's_outermost_heavy_atom_ang": 0.1, "binding_energy_eV": {"r²SCAN": 534.65, "HSE06": 534.62, "PBEsol": 534.74}, "in_r²SCAN": {"bader_charge_without_and_with_the_hole_e": [-1.41, -0.83], "correction_for_the_hole's_images_already_included_eV": 2.53}}], "agreement_of_the_functionals": {"shifts_whose_sign_they_agree_on": 2, "shifts_whose_sign_they_disagree_on": 0, "their_mean_span": "0.03 eV, or 1% of the shifts' mean size"}, "clean_face's_top_atoms'_binding_energies_in_r²SCAN_eV": ["O bonded to H and Ge, 0.0 Å deep: 536.06"], "structure": {"about": "In Å, with z along the outward normal. The atoms with lines are numbered, and the rest of the species and the slab's nearest atoms follow.", "cell_ang": [[11.313, 0.0, 0.0], [0.0, 11.313, 0.0], [0.0, 0.0, 24.0]], "atoms": ["Al1 0.00 0.00 0.00", "Cl2 0.13 -0.59 2.02", "O3 -0.66 -1.58 -0.75", "O4 1.48 0.49 -0.71", "Cl -1.54 1.39 -0.48", "H -0.88 -2.24 -0.08", "Ge 2.05 0.48 -2.37", "Ge -0.66 -2.23 -2.56", "H -4.39 1.30 -0.94", "H -1.47 4.24 -0.93", "Ge 0.22 -0.33 -3.79", "Ge 3.87 -1.22 -2.43", "H 1.36 -4.31 -0.98", "Ge 1.06 -4.04 -2.46", "H 4.22 -1.61 -0.99"]}, "run_times": ["the ground state of a slab in VASP, in PBEsol and then r²SCAN, with its answer to a field (86 atoms): 894 s on 16 vCPUs (AMD EPYC).", "the ground state of a slab in VASP, in PBEsol and then r²SCAN and then HSE06 (86 atoms): 2,789 s on 16 vCPUs (AMD EPYC).", "a core hole of a slab in VASP, in PBEsol and then r²SCAN, 4 runs (86 atoms): 420 to 701 s each on 16 vCPUs (AMD EPYC, Intel Xeon).", "a core hole of a slab in VASP, in PBEsol and then r²SCAN and then HSE06, 4 runs (86 atoms): 1,055 to 2,006 s each on 16 vCPUs (AMD EPYC, Intel Xeon)."]}